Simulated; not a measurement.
{"formula": "Sc5NiZn4", "space_group": "P4/mmm", "property": "plasma frequency and Fermi velocity", "method": {"name": "r²SCAN", "program": "The DFT code and BoltzTraP2 26.3.1", "known_error": "In our tests on 28 metals, its plasma frequencies missed the measured ones by 13% in the median and were mostly too high, most of all in the magnets Fe and FeSn, at 1.7 and 2.6 times the measured."}, "notes": ["BoltzTraP2 interpolated the bands from 768 irreducible k-points. The sums over the Fermi surface are at 300 K, without spin–orbit coupling. The plasma frequency is Drude's, unscreened. All electrons are taken to have one mean free path λ, which isn't calculated. Correlations that make electrons heavier are left out."], "values": {"plasma_frequency_eV": 4.35, "rms_fermi_velocity_1e5_m_per_s": 4.29, "resistivity_times_mean_free_path_1e-16_ohm_m2": 11.8, "lowest_plasma_frequency_eV": 3.98, "highest_plasma_frequency_eV": 4.52, "resistivity_times_mean_free_path_along_best_axis_1e-16_ohm_m2": 11.1, "resistivity_times_mean_free_path_along_worst_axis_1e-16_ohm_m2": 13.6}, "structure": {"cell": {"a": 3.283, "c": 16.571}, "sites": [["Sc", "1a", 0, 0, 0], ["Sc", "2g", 0, 0, 0.2043], ["Sc", "2g", 0, 0, 0.4092], ["Ni", "1d", 0.5, 0.5, 0.5], ["Zn", "2h", 0.5, 0.5, 0.1022], ["Zn", "2h", 0.5, 0.5, 0.306]], "relaxed_in": "r²SCAN", "starting_structure": "a calculated one from the Alexandria database"}, "ground_state": {"method": "r²SCAN", "program": "dft", "energy_above_hull_meV_per_atom": 3, "magnetic_order": "none"}, "notes_on_the_results": {"notes": ["The plasma frequency is 4.52 eV in the ab plane and 3.98 along c, with a root mean square of 4.35. On their own k-mesh, these sums have 0.70 states per eV and atom at the Fermi level.", "The resistivity times λ is 11.1 × 10⁻¹⁶ Ω m² in the ab plane and 13.6 along c, with a harmonic mean of 11.8."]}, "run_times": {"this_property": ["r²SCAN single point with band energies (10 atoms, 288 k-points, bands at 56 k-points): 18 s on 4 vCPUs (AMD EPYC).", "r²SCAN single point with band energies, 6 runs (10 atoms, 288 k-points): from 8 s (bands at 128 k-points) to 20 s (bands at 768 k-points) on 16 vCPUs (AMD EPYC), summing to 81 s.", "BoltzTraP2, band interpolation and Boltzmann transport, 4 runs (10 atoms, 9 bands): from 6 s (128 irreducible k-points) to 13 s (768 irreducible k-points) on 4 vCPUs (AMD EPYC), summing to 35 s.", "Together these used 25 vCPU-minutes."]}}